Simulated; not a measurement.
{"material": "amorphous SiO₂/largely crystalline HfO₂ with an oxide layer of 75% Zr and 25% P", "family": "dipole layers between amorphous silica and largely crystalline hafnia", "design": {"dopant": "P", "codopant": "Zr", "share": 75}, "added_cations_1e14_per_cm2": {"P": 1.81, "Zr": 5.44}, "method": "Learned potentials made this structure. NEP89 quenched the two films, and PET-MAD relaxed them, and then, with every mass set to 25 u, melted the middle of the stack at 5000 K, held it at 3200 K for 4.5 ps, cooled it to 1400 K in 9 ps and then to 100 K, and relaxed it. r²SCAN at 500 eV (PAW, Γ point, dipole correction) then relaxed it for up to 12 steps, towards 0.12 eV/Å. Atoms tagged 0 stayed where the potentials put them, and those tagged 2 moved as one body. The undoped stacks' and crystalline oxides' values were calculated beforehand in the DFT code, with the same PAW files. A threshold shift is the vacuum step of a blank, which is the same stack with a layer of HfO₂, less this stack's. In trials with P alone, no chain of bonds joined the silica to the hafnia in 3 of 16 cells. The shift of such a cell is that of two separate faces with the oxide between them, and not of a bonded gate stack.", "check_against_measurements": "This method missed its check: for six elements, differences between mean shifts were 0.32 V off, where 0.25 was allowed and predicting no change gives 0.44. That supports a large change's direction, and not its size. The other quantities are unchecked. No measured shift was compared for P. No measured shift was compared for Zr.", "limits": "There is no silicon channel, gate metal or fixed charge, and the layer was put at the interface by hand. The potentials have no explicit long-range electrostatics. PET-MAD's energies favour large dipoles more than r²SCAN's do, so it probably exaggerates differences between layers. The slab's free faces can set its gap. The melt's height is fixed by an assumed volume for each oxide, which the added thickness mostly repeats.", "note": "This is one small glass. Its step scatters from glass to glass by 0.6 to 1.2 V, depending on the layer, so only the mean of many is a prediction. A state's shares are as the DFT code divides it among the atoms, and another division would give other shares.", "zero_of_the_shifts": "The blank only adds HfO₂ to HfO₂, which should shift nothing, yet its vacuum step lies 0.26 ± 0.05 V from that of the stack with no layer, for an unknown cause. So the zero of these shifts is unsure by about that much, and those from the blank were mostly more negative than the measured ones. This layer's mean shift is negative from the blank and positive from the stack with no layer, so the calculation doesn't show which way it moves a threshold.", "threshold_shift_of_all_cells_V": {"mean": -0.114, "standard_error": 0.075, "cells": 125, "mean_from_the_stack_with_no_layer": 0.138}, "r2SCAN": {"vacuum_step_hafnia_less_silica_eV": -2.253, "slab_gap_eV": 4.181, "highest_filled_state_shares": {"O": 0.95, "Si": 0.04, "Hf": 0.0, "Zr": 0.0, "P": 0.0}, "lowest_empty_state_shares": {"O": 0.48, "Si": 0.0, "Hf": 0.4, "Zr": 0.12, "P": 0.0}, "threshold_shift_V": 0.635, "largest_force_left_eV_per_angstrom": 0.089, "dopants": {"P": {"effective_coordination_number": 3.97, "oxygen_bond_angstrom": 1.54, "share_of_its_oxygens_on_Si": 0.38, "share_of_its_oxygens_on_Hf": 0.5}, "Zr": {"effective_coordination_number": 4.9, "oxygen_bond_angstrom": 2.05, "share_of_its_oxygens_on_Si": 0.24, "share_of_its_oxygens_on_Hf": 0.68}}, "Si_O_Si_bridges": 43, "oxygens_on_one_Si": 11, "O_O_bonds": 0}, "structure_from_the_learned_potentials": {"cell_angstrom": [10.5, 10.5, 29.0], "elements": "O O O O Si O Si O O O O O Si O O Si Si Si O Si Si O O O Si O Si O O Si O O O Si O O O O O Si Si O O Si O O O O O Si Si O O O O O O Si Si O Si O O O Si Si O O Si O O Si O O Hf Hf O O O O O O O O O Hf Hf O Hf O Hf Hf Hf Hf O O Hf O Hf O O O O O O O O Hf Hf O Hf Hf Hf O O O Hf O O O O O O Hf O Hf O O O O O O Hf Hf O O O Hf O O O O Hf Hf O O O O O O Zr O O O O Zr O O O O Zr Zr P Zr P Zr O O O", "tags": "1011000011011110101110010000111011011111000100010111010000001110010100101121121211222112121112222122121112122222112222212112111112122121111222121111111111111111111111111", "positions_angstrom": [[4.821, 7.297, 10.462], [8.443, 6.073, 7.66], [6.164, 4.003, 11.939], [4.418, 9.835, 10.86], [9.724, 2.888, 8.141], [2.887, 0.908, 7.846], [4.263, 3.494, 6.813], [10.034, 6.24, 5.65], [0.549, 9.218, 10.056], [2.562, 2.366, 12.929], [4.219, 4.968, 6.146], [9.417, 6.511, 10.212], [3.553, 1.811, 9.046], [2.996, 5.517, 10.468], [0.884, 6.759, 11.585], [7.697, 0.242, 5.671], [1.715, 2.561, 11.574], [8.454, 5.959, 6.026], [6.11, 1.054, 11.789], [1.978, 5.465, 11.716], [2.906, 5.63, 14.772], [3.634, 6.554, 8.008], [2.22, 6.694, 5.844], [0.325, 1.742, 11.655], [1.938, 1.7, 6.759], [7.77, 4.581, 5.436], [6.352, 8.117, 5.93], [4.83, 7.526, 5.786], [7.652, 4.632, 9.778], [5.658, 0.271, 10.456], [8.374, 2.78, 11.674], [3.028, 2.708, 6.057], [8.901, 8.782, 8.731], [8.887, 5.486, 9.101], [8.655, 2.882, 6.954], [9.315, 1.884, 9.376], [5.272, 8.433, 12.941], [2.668, 5.378, 13.179], [2.569, 2.035, 10.311], [9.369, 1.68, 10.969], [7.491, 9.409, 8.314], [9.236, 10.458, 5.227], [0.541, 7.594, 7.745], [1.516, 8.372, 11.141], [6.641, 9.567, 5.198], [3.904, 3.24, 8.406], [10.012, 4.357, 8.776], [6.784, 9.916, 9.68], [6.643, 8.289, 7.513], [3.522, 6.795, 9.596], [7.628, 4.273, 11.357], [2.855, 8.296, 12.174], [7.672, 0.173, 7.305], [0.604, 9.273, 12.361], [0.144, 10.117, 7.512], [0.609, 8.67, 5.343], [5.844, 3.1, 6.642], [0.024, 8.908, 8.593], [0.727, 7.261, 6.144], [7.322, 1.73, 5.119], [9.491, 6.651, 11.93], [1.166, 4.096, 11.494], [2.428, 7.941, 9.798], [1.306, 0.767, 5.587], [0.179, 10.134, 5.882], [4.408, 8.41, 11.6], [0.671, 2.4, 7.56], [9.924, 6.733, 13.568], [3.73, 6.478, 6.411], [7.495, 7.1, 5.384], [5.02, 1.286, 9.396], [7.357, 3.101, 6.025], [9.751, 3.273, 18.36], [1.496, 8.726, 18.397], [7.4, 6.962, 23.453], [0.72, 3.332, 19.719], [2.561, 6.536, 18.978], [8.548, 1.712, 23.881], [5.453, 0.65, 17.911], [8.874, 3.464, 22.068], [7.415, 1.357, 14.326], [10.398, 8.756, 20.292], [3.298, 5.209, 23.879], [0.901, 3.46, 21.875], [0.862, 8.712, 23.834], [1.166, 10.382, 19.77], [8.977, 1.24, 18.56], [8.55, 8.71, 23.881], [8.766, 5.213, 18.188], [6.149, 3.464, 21.869], [3.572, 8.308, 18.508], [9.335, 1.122, 15.008], [4.276, 8.69, 14.655], [7.401, 3.462, 23.455], [3.304, 8.716, 23.878], [6.108, 8.714, 23.822], [4.74, 8.714, 22.348], [10.324, 5.237, 20.099], [9.992, 8.713, 22.359], [3.303, 1.713, 23.877], [5.853, 9.502, 15.508], [3.62, 3.462, 22.06], [8.875, 8.243, 11.904], [2.278, 3.784, 18.512], [5.263, 8.642, 19.942], [3.624, 6.963, 22.068], [10.144, 1.538, 20.259], [4.74, 1.714, 22.348], [7.404, 10.461, 23.454], [0.859, 1.714, 23.836], [9.991, 1.714, 22.36], [2.153, 3.461, 23.458], [6.255, 0.086, 19.698], [3.195, 10.224, 19.237], [8.873, 6.966, 22.063], [6.103, 5.213, 23.825], [2.153, 6.962, 23.459], [6.15, 6.961, 21.867], [0.902, 6.965, 21.874], [4.932, 5.192, 20.227], [3.623, 10.465, 22.061], [2.876, 1.269, 16.818], [0.818, 1.11, 15.254], [2.158, 10.462, 23.46], [8.995, 0.122, 11.359], [6.248, 6.735, 19.63], [7.753, 6.949, 18.444], [7.376, 1.962, 19.562], [4.924, 1.741, 20.266], [0.856, 5.217, 23.826], [0.186, 8.815, 15.788], [8.546, 5.215, 23.878], [4.737, 5.212, 22.35], [6.104, 3.485, 19.792], [6.107, 1.715, 23.822], [8.004, 10.064, 19.133], [2.07, 1.775, 19.978], [0.657, 7.069, 19.455], [7.479, 4.901, 19.757], [8.876, 10.462, 22.069], [0.902, 10.462, 21.879], [6.151, 10.462, 21.868], [1.564, 9.964, 16.537], [9.987, 5.216, 22.354], [3.35, 4.387, 15.761], [3.345, 8.829, 16.648], [1.525, 6.111, 15.468], [4.901, 1.842, 14.735], [8.698, 5.492, 15.933], [4.009, 6.771, 14.972], [6.196, 2.441, 13.188], [4.916, 6.706, 18.048], [0.352, 0.457, 17.986], [7.514, 3.786, 17.039], [8.282, 0.803, 16.654], [3.649, 5.029, 17.757], [10.323, 6.474, 17.74], [9.229, 10.032, 13.727], [6.98, 4.045, 14.556], [9.231, 3.153, 15.223], [10.272, 6.909, 15.47], [6.216, 0.781, 16.007], [8.05, 4.088, 15.61], [3.551, 1.781, 18.618], [9.58, 9.541, 12.337], [2.809, 1.667, 14.775], [4.851, 3.453, 18.152], [2.901, 10.201, 14.59], [8.453, 5.392, 12.184]]}, "structure_after_r2SCAN": {"cell_angstrom": [10.5, 10.5, 29.0], "elements": "O O O O Si O Si O O O O O Si O O Si Si Si O Si Si O O O Si O Si O O Si O O O Si O O O O O Si Si O O Si O O O O O Si Si O O O O O O Si Si O Si O O O Si Si O O Si O O Si O O Hf Hf O O O O O O O O O Hf Hf O Hf O Hf Hf Hf Hf O O Hf O Hf O O O O O O O O Hf Hf O Hf Hf Hf O O O Hf O O O O O O Hf O Hf O O O O O O Hf Hf O O O Hf O O O O Hf Hf O O O O O O Zr O O O O Zr O O O O Zr Zr P Zr P Zr O O O", "tags": "1011000011011110101110010000111011011111000100010111010000001110010100101121121211222112121112222122121112122222112222212112111112122121111222121111111111111111111111111", "positions_angstrom": [[4.84, 7.198, 10.425], [8.443, 6.073, 7.66], [6.148, 3.909, 11.902], [4.364, 9.758, 10.746], [9.724, 2.888, 8.141], [2.887, 0.908, 7.846], [4.263, 3.494, 6.813], [10.034, 6.24, 5.65], [0.602, 9.17, 10.047], [2.543, 2.234, 12.909], [4.219, 4.968, 6.146], [9.42, 6.462, 10.205], [3.552, 1.809, 9.037], [3.005, 5.402, 10.424], [0.917, 6.656, 11.564], [7.697, 0.242, 5.671], [1.689, 2.472, 11.564], [8.454, 5.959, 6.026], [6.047, 0.93, 11.799], [1.993, 5.352, 11.673], [3.047, 5.478, 14.679], [3.634, 6.554, 8.008], [2.22, 6.694, 5.844], [0.294, 1.661, 11.676], [1.938, 1.7, 6.759], [7.77, 4.581, 5.436], [6.352, 8.117, 5.93], [4.83, 7.526, 5.786], [7.637, 4.58, 9.744], [5.614, 0.216, 10.425], [8.318, 2.661, 11.636], [3.028, 2.708, 6.057], [8.904, 8.792, 8.755], [8.868, 5.461, 9.088], [8.655, 2.882, 6.954], [9.333, 1.857, 9.366], [5.37, 8.409, 12.795], [2.731, 5.197, 13.105], [2.548, 1.989, 10.294], [9.356, 1.587, 10.946], [7.491, 9.409, 8.314], [9.236, 10.458, 5.227], [0.541, 7.594, 7.745], [1.538, 8.272, 11.137], [6.641, 9.567, 5.198], [3.904, 3.24, 8.406], [10.012, 4.357, 8.776], [6.775, 9.899, 9.675], [6.643, 8.289, 7.513], [3.532, 6.698, 9.586], [7.61, 4.183, 11.313], [2.899, 8.208, 12.163], [7.672, 0.173, 7.305], [0.614, 9.153, 12.346], [0.144, 10.117, 7.512], [0.609, 8.67, 5.343], [5.844, 3.1, 6.642], [0.024, 8.908, 8.593], [0.727, 7.261, 6.144], [7.322, 1.73, 5.119], [9.499, 6.531, 11.904], [1.143, 4.002, 11.472], [2.438, 7.837, 9.81], [1.306, 0.767, 5.587], [0.179, 10.134, 5.882], [4.424, 8.346, 11.514], [0.671, 2.4, 7.56], [9.967, 6.569, 13.528], [3.73, 6.478, 6.411], [7.495, 7.1, 5.384], [5.016, 1.29, 9.405], [7.357, 3.101, 6.025], [9.904, 2.893, 18.242], [1.661, 8.363, 18.28], [7.564, 6.566, 23.325], [0.876, 2.949, 19.588], [2.738, 6.186, 18.858], [8.712, 1.317, 23.753], [5.578, 0.295, 17.809], [9.038, 3.068, 21.94], [7.493, 1.249, 14.254], [10.556, 8.372, 20.169], [3.461, 4.813, 23.751], [1.064, 3.064, 21.747], [1.025, 8.316, 23.706], [1.323, 10.003, 19.652], [9.123, 0.856, 18.447], [8.713, 8.315, 23.753], [8.932, 4.867, 18.104], [6.312, 3.069, 21.741], [3.728, 7.971, 18.345], [9.43, 0.997, 14.906], [4.407, 8.497, 14.525], [7.564, 3.067, 23.327], [3.467, 8.32, 23.75], [6.271, 8.318, 23.694], [4.903, 8.319, 22.22], [10.479, 4.859, 19.974], [10.155, 8.317, 22.231], [3.466, 1.317, 23.749], [5.978, 9.324, 15.376], [3.783, 3.067, 21.932], [8.88, 8.124, 11.908], [2.44, 3.431, 18.424], [5.407, 8.272, 19.826], [3.788, 6.567, 21.94], [10.294, 1.15, 20.142], [4.903, 1.319, 22.22], [7.567, 10.065, 23.326], [1.022, 1.318, 23.708], [10.155, 1.318, 22.232], [2.317, 3.065, 23.33], [6.404, -0.293, 19.566], [3.351, 9.862, 19.118], [9.036, 6.57, 21.935], [6.267, 4.818, 23.697], [2.317, 6.567, 23.331], [6.314, 6.565, 21.739], [1.066, 6.57, 21.746], [5.066, 4.798, 20.086], [3.787, 10.07, 21.933], [2.98, 0.968, 16.727], [0.904, 0.883, 15.21], [2.321, 10.066, 23.332], [9.014, 0.012, 11.322], [6.389, 6.367, 19.507], [7.922, 6.599, 18.375], [7.529, 1.576, 19.455], [5.077, 1.374, 20.152], [1.019, 4.821, 23.698], [0.228, 8.602, 15.723], [8.709, 4.82, 23.75], [4.9, 4.816, 22.222], [6.265, 3.103, 19.66], [6.271, 1.32, 23.694], [8.14, 9.68, 18.982], [2.216, 1.396, 19.86], [0.837, 6.7, 19.332], [7.622, 4.532, 19.646], [9.04, 10.067, 21.941], [1.065, 10.066, 21.751], [6.314, 10.066, 21.74], [1.68, 9.675, 16.408], [10.151, 4.82, 22.226], [3.443, 4.226, 15.684], [3.473, 8.53, 16.504], [1.702, 6.056, 15.365], [4.965, 1.669, 14.702], [8.783, 5.298, 15.867], [4.229, 6.554, 14.76], [6.233, 2.342, 13.146], [5.084, 6.369, 17.915], [0.493, 0.094, 17.89], [7.661, 3.521, 16.93], [8.407, 0.586, 16.535], [3.821, 4.685, 17.691], [10.485, 6.127, 17.638], [9.24, 9.898, 13.688], [7.05, 3.913, 14.491], [9.348, 3.025, 15.06], [10.373, 6.696, 15.413], [6.325, 0.591, 15.901], [8.152, 3.911, 15.507], [3.703, 1.422, 18.505], [9.593, 9.422, 12.296], [2.878, 1.43, 14.69], [5.018, 3.072, 18.014], [2.978, 9.969, 14.49], [8.47, 5.264, 12.145]]}, "run_times": ["melt and quench of 2 cells with the learned potential PET-MAD, 64 runs (169 atoms): 2,249 to 5,240 s each on 4 vCPUs (AMD EPYC, Intel Xeon).", "r²SCAN relaxation, 126 runs (169 atoms): 118 to 813 s each on 16 vCPUs (AMD EPYC, Intel Xeon).", "HSE06 single point, 3 runs (169 atoms): 500 to 731 s each on 16 vCPUs (AMD EPYC)."]}